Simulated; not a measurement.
{"formula": "PbOs2O2Cl6", "space_group": "Immm", "property": "effective masses", "method": {"name": "r²SCAN+rVV10 without spin–orbit coupling or phonons, as the bare bands' conductivity masses, averaged over each edge's carriers at 300 K", "program": "The DFT code and BoltzTraP2 26.3.1", "known_error": "We have no test on magnets, whose masses depend strongly on the functional."}, "notes": ["The layers lie in the ab plane.", "A carrier's mass is the harmonic mean over directions.", "The distance to the next band is the least at one k-point, among the states within 0.1 eV of the edge.", "Spin–orbit coupling on its heavy atoms can change the masses markedly.", "The moments are held in their order, which a real crystal may have lost at 300 K. Another order, even of nearly the same energy, can halve or double a heavy mass.", "The remaining notes are on the crystal's structure and ground state.", "The ground state leaves out spin–orbit coupling, which may narrow or close its gap.", "Without a U, the gap in r²SCAN+rVV10 of a compound with moments on an open d shell can be several times too narrow.", "r²SCAN+rVV10 can choose the wrong magnetic order, or give one to a crystal that really has none."], "caution": "Some of these results are doubtful; see the notes after them.", "values": {"electron_mass_mₑ": 0.35, "electron_masses_by_direction_mₑ": {"along a": 0.12, "along c": 39, "along b": 48}, "electron_mass_within_layers_mₑ": 0.24, "electron_density_of_states_mass_mₑ": 4.7, "effective_density_of_conduction_states_at_300_K_per_cm3": 2.5e+20, "distance_to_the_next_conduction_band_of_its_spin_eV": 0.0, "hole_mass_mₑ": 0.43, "hole_masses_by_direction_mₑ": {"along a": 0.14, "along b": 22, "along c": 35}, "hole_mass_within_layers_mₑ": 0.29, "hole_density_of_states_mass_mₑ": 6.3, "effective_density_of_valence_states_at_300_K_per_cm3": 4e+20, "distance_to_the_next_valence_band_of_its_spin_eV": 0.0}, "structure": {"cell": {"a": 3.707, "b": 10.548, "c": 11.368}, "sites": [["Pb", "2a", 0, 0, 0], ["Os", "4h", 0, 0.1699, 0.5], ["O", "4g", 0, 0.3297, 0], ["Cl", "4i", 0, 0, 0.3608], ["Cl", "8l", 0, 0.3354, 0.3574]], "relaxed_in": "r²SCAN+rVV10", "starting_structure": "a calculated one, made by putting other elements into a structure from the Materials Project or the Crystallography Open Database and relaxing it with the learned potential PET-OMat"}, "ground_state": {"method": "r²SCAN+rVV10", "program": "dft", "energy_above_hull_meV_per_atom": 9, "magnetic_order": "antiferromagnetic"}, "notes_on_the_results": {"notes": ["Two bands of one spin meet at the conduction bottom, to within 5 meV.", "The gap of these bands, 0.70 eV, is well under HSE06's, 1.93, so a light band's mass is probably too light.", "The magnetic cell is twice as large as the crystal's primitive cell. That folds the bands, so the next band can be the same one, brought from another wavevector.", "The interpolation failed our checks on a uniform k-mesh of 120 points, so these masses are from one of 324, with any finer points near the band edges.", "The remaining notes are on the crystal's structure and ground state.", "The ground state leaves out spin–orbit coupling, which is strong on Os, and can change or remove the moments, and with them the order and any gap."]}, "run_times": {"this_property": ["r²SCAN+rVV10 single point with band energies, 16 runs (22 atoms, 96 k-points, spin-polarised): from 15 s (bands at 2 k-points) to 2.4 min (bands at 342 k-points) on 16 vCPUs, summing to 16 min.", "BoltzTraP2, band interpolation and Boltzmann transport (22 atoms, 16 bands, 714 irreducible k-points): 29 s on 4 vCPUs (Intel Xeon).", "BoltzTraP2, band interpolation and Boltzmann transport (22 atoms, 16 bands, 1,900 irreducible k-points): 84 s on 32 vCPUs (AMD EPYC).", "Together these used 5.1 vCPU-hours."]}}